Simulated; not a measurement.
{"formula": "Li2CuPuCl8", "space_group": "P-1", "property": "refractive index and optical absorption", "method": {"name": "r²SCAN+rVV10 by independent particles, moved to HSE06's gap, without excitons, local fields, phonons or spin–orbit coupling", "program": "dft", "known_error": "We have no test on magnets, and in our tests on 54 other crystals with direct gaps over 1.2 eV, it missed the refractive index measured below the gap by 3% on average."}, "notes": ["Spin–orbit coupling, which is left out, splits a partly filled f shell, and may change the gap and this spectrum markedly.", "The onsets share the error of HSE06's gap. We have no test on such magnets, and in our tests on four magnetic dioxides of actinides HSE06 missed the measured gap by 0.3 eV on average.", "The remaining notes are on the crystal's structure and ground state.", "r²SCAN binds monovalent Cu in halides too weakly against divalent Cu and the metal, by 0.3 to 0.5 eV for each Cu atom in our tests against measurement. So it makes the real CuCl, CuBr and CuI unstable, and halides with less Cu too stable.", "A partly filled 5f shell has several states in r²SCAN, and a calculation can end in one that is up to 0.1 eV per atom above the lowest, with another gap and another ranking of the magnetic orders.", "r²SCAN puts the filled 5f levels of plutonium too high and the empty ones too low, so the real gap may be much wider than r²SCAN's, as it was by 1.5 to 2 eV in our tests of three dioxides.", "r²SCAN+rVV10 can choose the wrong magnetic order, or give one to a crystal that really has none."], "caution": "Some of these results are doubtful; see the notes after them.", "values": {"refractive_index_at_long_wavelengths": 1.93, "electronic_permittivity": 3.72, "refractive_index_at_589_nm": 2.06, "refractive_index_at_589_nm_by_polarisation": {"at 45° from a": 1.89, "at 37° from c": 2.08, "at 41° from b": 2.18}, "birefringence_at_long_wavelengths": 0.185, "birefringence_at_589_nm": 0.296, "abbe_number": null, "onset_of_direct_absorption_at_1_per_μm_eV": 2.43, "onset_above_band_gap_eV": 0.09, "onset_of_direct_absorption_at_10_per_μm_eV": 2.65, "direct_absorption_at_589_nm_per_μm": 0, "efficiency_of_an_ideal_solar_cell_0.5_μm_thick_by_direct_absorption_percent": 13.2}, "structure": {"cell": {"a": 5.986, "b": 6.282, "c": 7.409, "alpha": 87.27, "beta": 88.38, "gamma": 81.91}, "sites": [["Li", "2i", 0.4766, 0.4729, 0.2324], ["Cu", "1a", 0, 0, 0], ["Pu", "1b", 0, 0, 0.5], ["Cl", "2i", 0.206, 0.1527, 0.768], ["Cl", "2i", 0.2573, 0.1649, 0.2637], ["Cl", "2i", 0.2561, 0.6902, 0.0002], ["Cl", "2i", 0.2606, 0.6374, 0.5071]], "relaxed_in": "r²SCAN+rVV10", "starting_structure": "a calculated one from the Alexandria database"}, "ground_state": {"method": "r²SCAN+rVV10", "program": "dft", "energy_above_hull_meV_per_atom": 60, "magnetic_order": "antiferromagnetic"}, "notes_on_the_results": {"notes": ["Every transition is moved up by 1.34 eV, which makes the least direct gap 2.39 eV, as in HSE06. The band gap in HSE06 is 2.34 eV, and without phonons nothing is absorbed between the two.", "The transition across r²SCAN+rVV10's least direct gap is forbidden or nearly so: its Kane energy 2|p|²/m is under 0.01 eV. No transition at that point up to 3.0 eV higher has a mean Kane energy of 1 eV.", "Some polarisation reaches 1 per μm at 2.42 eV, and at 2.58 eV all of them do, a spread of 0.17 eV. The first polarisation lies nearly perpendicular to the ab plane and the last at 30° from a, 80° apart.", "Up to 9 eV, the mean ε₂, smoothed by 0.1 eV, has peaks of 1.3 at 2.8 eV, 1.5 at 3.6 eV, 1.8 at 5.5 eV and 1.9 at 6.8 eV.", "The mean index rises by 0.2011 from 656 to 486 nm, for an Abbe number of 5.3, which doesn't count, since the crystal absorbs at or near those wavelengths.", "Sunlight (AM1.5G) offers 8.3 mA/cm² above the band gap of 2.34 eV, of which a film 500 nm thick on a mirror, with no reflection at its front, absorbs 7.0. With only the radiative loss of a perfect absorber with that gap, a film's efficiency would be 13.2%. That is as uncertain as the absorption near the edge.", "The shift exceeds the gap that it corrects, so the strength of the absorption near the edge is uncertain. Where that absorption is strong, the index is uncertain too, even at long wavelengths. In a magnet one shift for all transitions is crude, and those within an ion's own shell, which colour many such crystals, are missing. With Pu, spin–orbit coupling could lower the edge by anything from almost nothing to about 1.2 eV, and no value from this spectrum is corrected for that. If p, d or f levels of Pu form a band edge, spin–orbit coupling mixes them, which can brighten a weak or forbidden transition, though not one that parity forbids, and can shrink the spread between polarisations. r²SCAN+rVV10 misplaces the f levels of Pu, so the transitions from or to them are unreliable.", "The remaining notes are on the crystal's structure and ground state.", "The ground state's moments on plutonium are the spins alone, without the orbital moments that spin–orbit coupling brings. The real moments on plutonium, and their order, may be quite different, or they may vanish."]}, "run_times": {"this_property": ["HSE06 single point with band energies, 2 runs (24 atoms, 18 k-points, bands at 8 k-points, spin-polarised): 18 to 27 min each on 32 vCPUs (Intel Xeon).", "PBEsol+U single point, 2 runs (24 atoms, 4 k-points, spin-polarised): 18 to 25 s each on 4 vCPUs (Intel Xeon).", "PBEsol+U search for the lowest filling of the orbitals (24 atoms, 4 k-points, spin-polarised, light settings): 1.7 min on 4 vCPUs (Intel Xeon).", "r²SCAN+rVV10 single point with independent-particle optics, 2 runs (24 atoms, 72 k-points, spin-polarised): 1.8 min (1 k-point for the optics, 59 empty bands) and 29 min (126 empty bands, k·p interpolation between the k-points) on 16 vCPUs.", "Together these used 32 vCPU-hours."]}}